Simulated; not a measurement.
{"formula": "LaY4Ag", "space_group": "P4/mmm", "property": "relaxed structure and formation energy", "method": {"name": "r²SCAN", "program": "dft", "known_error": "On alloys and other crystals with few anions or none in our tests, it missed measured formation enthalpies by 0.05 eV per atom and volumes by 1.5% on average. Its competing phases and elements may have used any of our builds. Put on one zero, their energies agreed within 0.13 meV per atom in nine of ten, but about one magnetic run in fifty ended in another state."}, "notes": ["A learned potential took the relaxation's first steps, and DFT finished it. No distortion of lower symmetry was looked for, except any that an order of spins or orbitals brings, so the crystal may be unstable against one.", "The hull is built from a list of measured and predicted phases of these elements, in the same method. Most of those were relaxed by a learned potential and then loosely by DFT, which in a few left the potential's cell as it was.", "In our tests the cohesive energies of 22 transition metals missed by 0.4 eV per atom on average, and a compound carries its elements' errors in proportion.", "The states at the Fermi level are averaged over about 0.1 eV.", "A label such as Y1 counts that element's sites, in the structure's order.", "The formation energy is relative to double hcp La, hcp Y (ferromagnetic in r²SCAN, unlike the real metal; the moments lower that metal by about 40 meV per Y atom) and fcc Ag.", "Our list of phases has no other structure of this formula, so none was compared."], "caution": "Some of these results are doubtful; see the notes after them.", "structure": {"cell": {"a": 3.69, "c": 13.523}, "sites": [["La", "1a", 0, 0, 0], ["Y", "2g", 0, 0, 0.3674], ["Y", "2h", 0.5, 0.5, 0.1862], ["Ag", "1d", 0.5, 0.5, 0.5]], "relaxed_in": "r²SCAN", "before_relaxation": {"source": "a calculated one from the Alexandria database", "space_group": "P4/mmm", "cell": {"a": 3.635, "c": 13.91}, "sites": [["La", "1a", 0, 0, 0], ["Y", "2g", 0, 0, 0.3676], ["Y", "2h", 0.5, 0.5, 0.1857], ["Ag", "1d", 0.5, 0.5, 0.5]]}}, "values": {"formation_energy_eV_per_atom": -0.078, "energy_above_hull_meV_per_atom": 33, "cohesive_energy_eV_per_atom": 3.96, "band_gap_eV": 0.0, "states_at_fermi_level_per_eV_per_atom": 0.84, "unenhanced_sommerfeld_coefficient_mJ_per_K2_per_mol_of_atoms": 1.98, "density_g_per_cm3": 5.43, "volume_Å3_per_atom": 30.69, "magnetic_order": "antiferromagnetic", "kind_of_order_is_decided_in_this_method": true, "net_moment_μB_per_formula_unit": 0.0, "dimensions_of_bonding": 3, "is_polar": false, "nearest_neighbours_Å": {"Y–Ag": 3.17, "Y–Y": 3.58, "La–Y": 3.63}, "neighbours": {"La": "8 Y at 3.63 Å and 4 La at 3.69 Å [cuboctahedron]", "Y1": "4 Ag at 3.17 Å and 9 Y (4 at 3.58, 1 at 3.59 and 4 at 3.69 Å)", "Y2": "8 Y (4 at 3.58 and 4 at 3.69 Å) and 4 La at 3.63 Å", "Ag": "8 Y at 3.17 Å and 4 Ag at 3.69 Å"}, "lowest_mixture_of_other_formulas": [{"formula": "Y2Ag", "space_group": "Pnma", "share_of_atoms": 0.5, "formation_energy_eV_per_atom": -0.221, "structure_is_by_analogy": true}, {"formula": "Y", "share_of_atoms": 0.333}, {"formula": "La", "share_of_atoms": 0.167}], "energy_above_that_mixture_meV_per_atom": 33}, "notes_on_the_results": {"notes": ["DFT often gives a metal weak moments that the real one lacks, so this one's may not be real."]}, "run_times": {"relaxation_and_ground_state": ["The learned potential PET-MAD, first guess at the structure, which DFT may not use (6 atoms): 21 s on 4 vCPUs (AMD EPYC).", "r²SCAN single point, 25 runs: from 9 s (6 atoms, 196 k-points, light settings) to 65 s (6 atoms, 484 k-points, spin-polarised) on 4 vCPUs, summing to 13 min.", "r²SCAN single point, 5 runs (12 atoms, spin-polarised): from 15 s to 55 s (both of those: 128 k-points, light settings) on 16 vCPUs (AMD EPYC), summing to 2.5 min.", "r²SCAN relaxation, 4 runs (spin-polarised): from 14 s (6 atoms, 200 k-points, 4 steps) to 30 s (12 atoms, 98 k-points, 5 steps) on 16 vCPUs (AMD EPYC), summing to 86 s.", "r²SCAN single point, 4 runs (12 atoms, 100 k-points, spin-polarised, light settings): 84 s to 1.7 min each on 4 vCPUs, summing to 6.3 min.", "r²SCAN single point with band energies (12 atoms, 242 k-points, bands at 96 k-points, spin-polarised): 38 s on 16 vCPUs (AMD EPYC).", "Together these used 2.6 vCPU-hours."]}}